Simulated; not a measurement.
{"formula": "CoMn2Fe3(PO4)6", "space_group": "P1", "property": "relaxed structure and formation energy", "method": {"name": "r²SCAN+U (U = 2.3 eV on Co, 1.7 eV on Mn and 2.5 eV on Fe)", "program": "dft", "known_error": "On oxides and halides with a U in our tests, it missed measured formation enthalpies by 0.03 eV per atom and volumes by 1% on average. Its competing phases and elements may have used any of our builds. Put on one zero, their energies agreed within 0.13 meV per atom in nine of ten, but about one magnetic run in fifty ended in another state."}, "notes": ["A learned potential took the relaxation's first steps, and DFT finished it. No distortion of lower symmetry was looked for, except any that an order of spins or orbitals brings, so the crystal may be unstable against one.", "The hull is built from a list of measured and predicted phases of these elements, in the same method. Most of those were relaxed by a learned potential and then loosely by DFT, which in a few left the potential's cell as it was.", "The energies of the metals with a U, and of O₂, F₂ and Cl₂, each have a shift that is fitted to measured formation enthalpies.", "A label such as Mn1 counts that element's sites, in the structure's order.", "The formation energy is relative to Co's fitted energy, Mn's fitted energy, Fe's fitted energy, black P (measured enthalpies usually start from red P or else from white P, which lies higher) and O₂'s fitted energy.", "In our tests on oxides, the gap in r²SCAN with a U missed measured ones by 0.5 eV on average, and was about as often too wide as too narrow.", "r²SCAN+U can choose the wrong magnetic order, or give one to a crystal that really has none.", "With a U, an order of the d orbitals can distort a crystal far more than it really does."], "caution": "Some of these results are doubtful; see the notes after them.", "values": {"formation_energy_eV_per_atom": -2.147, "energy_above_hull_meV_per_atom": 60, "band_gap_eV": 0.94, "gap_is_direct": false, "least_direct_gap_eV": 0.96, "density_g_per_cm3": 3.51, "volume_Å3_per_atom": 11.89, "magnetic_order": "ferrimagnetic", "kind_of_order_is_decided_in_this_method": false, "net_moment_μB_per_formula_unit": 1.0, "dimensions_of_bonding": 3, "is_polar": true, "nearest_neighbours_Å": {"P–O": 1.51, "Co–O": 1.85, "Fe–O": 1.89, "Mn–O": 1.96}, "neighbours": {"Co": "6 O at 1.85 to 2.23 Å [CoO₆ octahedron, uneven bonds, angles 70 to 110°]", "Mn1 and Mn2": "6 O (4 at 1.96 to 2.01 and 2 at 2.29 to 2.31 Å)", "Fe1, Fe2 and Fe3": "6 O at 1.89 to 2.24 Å [FeO₆ octahedron, uneven bonds, angles 70 to 110°]", "P1, P2, P3, P4, P5 and P6": "4 O at 1.51 to 1.58 Å", "O1, O10 and O14": "1 P at 1.54 Å, 1 Fe at 2.00 to 2.02 Å (P–O–Fe 124°) and 1 Mn at 2.29 to 2.30 Å", "O2, O4, O5, O6, O7, O9, O12, O13 and O23": "1 P at 1.51 Å and 1 Fe at 1.89 to 1.93 Å (P–O–Fe 140 to 158°)", "O3, O8 and O22": "1 P at 1.51 to 1.52 Å and 1 Co at 1.85 to 1.93 Å (P–O–Co 140 to 156°)", "O11, O15, O17, O18, O19 and O20": "1 P at 1.57 to 1.58 Å, 1 Mn at 1.97 to 2.01 Å and 1 Fe at 2.09 to 2.24 Å", "O16 and O24": "1 P at 1.56 to 1.57 Å, 1 Mn at 1.96 to 2.00 Å and 1 Co at 2.11 to 2.23 Å", "O21": "1 P at 1.54 Å, 1 Co at 1.96 Å (P–O–Co 126°) and 1 Mn at 2.31 Å"}, "shortest_distances_of_other_pairs_Å": {"Co–Mn": 2.97, "Mn–Fe": 2.98}, "lowest_mixture_of_other_formulas": [{"formula": "Co3Fe4(PO4)6", "space_group": "P-1", "share_of_atoms": 0.343, "formation_energy_eV_per_atom": -2.156, "structure_is_from": "the Materials Project"}, {"formula": "MnPO4", "space_group": "P2_1/c", "share_of_atoms": 0.278, "formation_energy_eV_per_atom": -2.34, "structure_is_by_analogy": true}, {"formula": "FePO4", "space_group": "P-1", "share_of_atoms": 0.278, "formation_energy_eV_per_atom": -2.197, "structure_is_from": "the Materials Project"}, {"formula": "MnP2O7", "space_group": "P-1", "share_of_atoms": 0.093, "formation_energy_eV_per_atom": -2.249, "structure_is_from": "the Materials Project"}, {"formula": "O2", "share_of_atoms": 0.009}], "energy_above_that_mixture_meV_per_atom": 60}, "structure": {"cell": {"a": 8.203, "b": 8.235, "c": 8.558, "alpha": 93.29, "beta": 117.72, "gamma": 117.09}, "sites": [["Co", "1a", 0, 0, 0], ["Mn", "1a", 0.6972, 0.6376, 0.3393], ["Mn", "1a", 0.7005, 0.1385, 0.8406], ["Fe", "1a", 0.399, 0.2781, 0.6806], ["Fe", "1a", 0.4002, 0.7805, 0.181], ["Fe", "1a", 0.9968, 0.497, 0.5004], ["P", "1a", 0.1747, 0.3849, 0.8757], ["P", "1a", 0.2201, 0.8945, 0.8044], ["P", "1a", 0.4878, 0.1981, 0.375], ["P", "1a", 0.4951, 0.6854, 0.5906], ["P", "1a", 0.9034, 0.5933, 0.0907], ["P", "1a", 0.9109, 0.0777, 0.3054], ["O", "1a", 0.0294, 0.7432, 0.6083], ["O", "1a", 0.0537, 0.4568, 0.7346], ["O", "1a", 0.1211, 0.9768, 0.8706], ["O", "1a", 0.1235, 0.0973, 0.4462], ["O", "1a", 0.1297, 0.6335, 0.1638], ["O", "1a", 0.2661, 0.2996, 0.8046], ["O", "1a", 0.2694, 0.6451, 0.5209], ["O", "1a", 0.2758, 0.1803, 0.2355], ["O", "1a", 0.3373, 0.8211, 0.9455], ["O", "1a", 0.3682, 0.5375, 0.0709], ["O", "1a", 0.4026, 0.0521, 0.7825], ["O", "1a", 0.5032, 0.0362, 0.3053], ["O", "1a", 0.5239, 0.5301, 0.6608], ["O", "1a", 0.5352, 0.2033, 0.5724], ["O", "1a", 0.5384, 0.6945, 0.4304], ["O", "1a", 0.6655, 0.889, 0.7487], ["O", "1a", 0.6713, 0.4029, 0.4005], ["O", "1a", 0.7271, 0.8747, 0.2809], ["O", "1a", 0.7341, 0.389, 0.9317], ["O", "1a", 0.8571, 0.5818, 0.2492], ["O", "1a", 0.8652, 0.0688, 0.1074], ["O", "1a", 0.8732, 0.7468, 0.0186], ["O", "1a", 0.8979, 0.2427, 0.3718], ["O", "1a", 0.9971, 0.2299, 0.9037]], "relaxed_in": "r²SCAN+U (U = 2.3 eV on Co, 1.7 eV on Mn and 2.5 eV on Fe)", "before_relaxation": {"source": "a calculated one from the Materials Project", "space_group": "R3", "cell": {"a": 8.602, "c": 20.807}, "sites": [["Co", "3a", 0, 0, 0], ["Mn", "3a", 0, 0, 0.141], ["Mn", "3a", 0, 0, 0.6406], ["Fe", "3a", 0, 0, 0.2848], ["Fe", "3a", 0, 0, 0.4946], ["Fe", "3a", 0, 0, 0.7856], ["P", "9b", 0.0381, 0.6691, 0.0555], ["P", "9b", 0.0448, 0.3769, 0.5593], ["O", "9b", 0.001, 0.1926, 0.9543], ["O", "9b", 0.016, 0.8391, 0.0624], ["O", "9b", 0.0196, 0.1839, 0.5662], ["O", "9b", 0.1327, 0.6669, 0.1174], ["O", "9b", 0.1383, 0.6727, 0.995], ["O", "9b", 0.1434, 0.4662, 0.4973], ["O", "9b", 0.1654, 0.6787, 0.3822], ["O", "9b", 0.1669, 0.4793, 0.8845]]}}, "notes_on_the_results": {"notes": ["The crystal's relaxation began in space group R3 with 36 atoms in the primitive cell, and didn't keep that symmetry.", "Through its 6 O, Co shares a face with 1 Mn, and corners with 6 P. Through its 6 O, Mn1 shares faces with 2 Fe, and corners with 6 P. Through its 6 O, Mn2 shares faces with 1 Co and 1 Fe, and corners with 6 P. Through its 6 O, each Fe shares a face with 1 Mn, and corners with 6 P. Through its 4 O, each P shares corners with 1 Co, 2 Mn and 3 Fe.", "The FePO₄ in the mixture lies 17 meV per atom below a measured form, which is in space group P3_121 (COD 1518115).", "No other structure of this formula was found to lie lower.", "Occupations of the d shells' natural orbitals, out of 1 for each spin, with U = 2.3 eV on Co and 2.5 eV on Fe and 1.7 eV on Mn: Co, majority 1.00 × 3, 0.99 × 2 and minority 1.00, 0.30, 0.24, 0.16, 0.15; Mn2, majority 1.00 × 2, 0.99 × 2, 0.49 and minority 0.20, 0.11, 0.07, 0.05, 0.04; Mn1, majority 1.00 × 2, 0.99 × 2, 0.49 and minority 0.20, 0.11, 0.07, 0.05, 0.04; Fe1, majority 1.00, 0.99 × 4 and minority 0.23, 0.20, 0.11, 0.10, 0.08. Other sites are left out.", "The electrons with a U may settle in several states, and this is the lowest that a search found in this cell. The orbitals with a U have less symmetry than the starting structure, and the atoms were free to follow.", "The band gap runs from the top of the valence bands at the zone-boundary point k = (0, 0.5, −0.5) in the majority spin to the bottom of the conduction bands at the zone-boundary point k = (0.5, 0, −0.5) in the other. The least direct gap within one spin lies at the zone-boundary point k = (0.5, 0, 0). Here k is in the reciprocal axes of the conventional cell."]}, "run_times": {"relaxation_and_ground_state": ["The learned potential PET-OMat, first guess at the structure, which DFT may not use (36 atoms): 13 s on 4 vCPUs (AMD EPYC).", "r²SCAN+U single point, 88 runs (spin-polarised): from 15 s (36 atoms, 3×3×3 k-mesh) to 5.1 min (72 atoms, 32 k-points, light settings) on 16 vCPUs, summing to 1.8 h.", "r²SCAN+U search for the lowest filling of the orbitals, 2 runs (36 atoms, spin-polarised, light settings): 8.9 min (9 k-points) and 10 min (8 k-points) on 4 vCPUs (AMD EPYC).", "r²SCAN+U search for the lowest filling of the orbitals (72 atoms, 4 k-points, spin-polarised, light settings): 72 s on 16 vCPUs (AMD EPYC).", "r²SCAN+U relaxation, 8 runs (spin-polarised): from 72 s (36 atoms, 98 k-points, 6 steps) to 29 min (72 atoms, 48 k-points, 18 steps) on 16 vCPUs (AMD EPYC), summing to 85 min.", "r²SCAN+U single point, 35 runs (spin-polarised, light settings): from 41 s (36 atoms, 4×4×4 k-mesh) to 13 min (72 atoms, 32 k-points) on 16 vCPUs (AMD EPYC), summing to 80 min.", "r²SCAN+U single point, 3 runs (72 atoms, 32 k-points, spin-polarised, light settings): 3.9 to 31 min each on 32 vCPUs (Intel Xeon), summing to 44 min.", "r²SCAN+U single point with band energies, 3 runs (36 atoms, 120 k-points, spin-polarised): from 99 s (bands at 15 k-points) to 4.3 min (bands at 200 k-points) on 16 vCPUs (AMD EPYC), summing to 8.4 min.", "Together these used 101 vCPU-hours."]}}